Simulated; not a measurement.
{"formula": "BP", "space_group": "F-43m", "property": "a first look at the mean thermal expansion and, from orthorhombic up, each axis's", "method": {"name": "quasi-harmonic phonons in a learned potential, starting from the crystal as relaxed in r²SCAN", "program": "the learned potential PET-OMAD", "settings": {"potential": "PET-OMAD"}, "run_in": "PET-OMAD", "by_quantity": ["bulk modulus: PET-OMAD, Reuss's bound at 300 K, on a structure that the potential relaxed and DFT didn't", "Grüneisen parameter, linear thermal expansion: PET-OMAD, quasi-harmonic to first order, on a structure that the potential relaxed and DFT didn't, at 300 K", "heat capacity: PET-OMAD, quasi-harmonic to first order, at constant pressure, on a structure that the potential relaxed and DFT didn't, at 300 K", "mean linear thermal expansion: PET-OMAD, quasi-harmonic to first order, on a structure that the potential relaxed and DFT didn't"], "in_general": "The potential, not DFT, relaxes the crystal, whose phonons are calculated with it pulled and pushed. Grüneisen's relation gives the expansion, at the volume of 0 K. A potential's phonons can change erratically with strain. Which axis expands most is often wrong. The potential gives the forces and stresses. Our own scripts relax the crystal and take its compliance and force constants by finite differences, phonopy interpolates those, and the scripts sum over the modes.", "caveats": ["This first-order formula was chosen here over the full quasi-harmonic one because it matched measured expansions better, and this crystal may have been among those compared."]}, "structure": {"cell": {"a": 4.537}, "sites": [["B", "4a", 0, 0, 0], ["P", "4c", 0.25, 0.25, 0.25]], "relaxed_in": "r²SCAN", "starting_structure": "a measured one from the Crystallography Open Database"}, "values": {"mean_linear_thermal_expansion_at_300_K_by_a_learned_potential_in_10⁻⁶/K": 3.0, "mean_linear_thermal_expansion_from_300_to_1000_K_by_a_learned_potential_in_10⁻⁶/K": 4.9, "mean_Grüneisen_parameter_at_300_K_by_a_learned_potential": 0.64, "thermal_pressure_coefficient_at_300_K_by_a_learned_potential_in_MPa/K": 1.38, "Reuss_bulk_modulus_at_300_K_by_a_learned_potential_in_GPa": "155.3 (and 160.0 at 0 K without vibrations)", "heat_capacity_at_constant_pressure_at_300_K_by_a_learned_potential_in_J/(K·mol_of_atoms)": 15.2, "thermal_expansion_along_a_at_300_K_by_a_learned_potential_in_10⁻⁶/K": 3.0, "thermal_expansion_along_b_at_300_K_by_a_learned_potential_in_10⁻⁶/K": 3.0, "thermal_expansion_along_c_at_300_K_by_a_learned_potential_in_10⁻⁶/K": 3.0}, "notes_on_the_results": {"notes": ["Thermal expansion, quasi-harmonic to first order, in the learned potential PET-OMAD, which learned PBEsol. The potential itself relaxed the crystal, to 11.53 Å³ per atom, and every value here is for that structure, which DFT didn't relax. The phonons are on a dense mesh, with the crystal pulled and pushed a little. It leaves out electrons, spins, defects, melting and other changes of phase, and any anharmonicity beyond the modes' shift with strain.", "At 300 K the mean linear coefficient is 3.0 × 10⁻⁶/K. The mean coefficient is 0.2 at 100 K, 1.5 at 200 K, 4.0 at 400 K, 4.6 at 500 K, 5.3 at 700 K, 5.7 at 1000 K and 5.9 at 1300 K, and averages 4.9 from 300 to 1000 K. The modes and the stiffness are kept as at 0 K, so a real crystal's coefficient usually rises further when hot.", "At 300 K the coefficient is the mean Grüneisen parameter, 0.64, times the heat capacity, 2.17 J/(K cm³), over three times the bulk modulus, 155.8 GPa by Reuss's bound, all at the volume that zero-point motion gives at 0 K. The first two multiply to the thermal pressure coefficient, by which the pressure rises at fixed volume: 1.38 MPa/K.", "The lowest third of the modes, at 259 cm⁻¹ on average and with 79% of their kinetic energy on P, have a Grüneisen parameter of 0.13, and add 0.3 × 10⁻⁶/K to the mean coefficient. For the middle third (557 cm⁻¹, 52% on P) those are 1.02 and 1.5, and for the highest (747 cm⁻¹, 82% on B) 1.22 and 1.2.", "Zero-point motion changes the static crystal's volume by +0.86%, and warming to 300 K by a further +0.09%. That takes the bulk modulus from the static crystal's 160.0 GPa to 155.3. The heat capacity at 300 K is 15.2 J/(K·mol of atoms) at constant volume, and 15.2 at constant pressure."]}, "run_times": {"this_calculation": ["The learned potential PET-OMAD, relaxation (2 atoms): 8 s on 4 vCPUs (AMD EPYC).", "The learned potential PET-OMAD, relaxation, and quasi-harmonic phonons in supercells (2-atom unit cell): 20 s on 4 vCPUs (AMD EPYC).", "Together these used 1.9 vCPU-minutes."]}}